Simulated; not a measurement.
{"formula": "CaSi(PO4)2", "space_group": "C2/m", "property": "Bader charges", "method": {"name": "r²SCAN, with Bader's analysis of the density", "program": "our DFT code", "known_error": "In our tests on over 100 crystals, our DFT code's and VASP's mean charges of an element differed by 0.01 e in the median, and by about 0.3 e at most, in perchlorates, where our DFT code's match a calculation with all the electrons."}, "notes": ["Sites are numbered by element in the order of the structure's list, and are given only where an element's atoms differ by 0.05 e or more.", "A Bader charge is not an oxidation state: in a salt it's usually smaller, and in an alloy it also counts how the atoms share the space.", "Our own script averages the atoms' charges, and gives any maximum of the density on a bond between two like atoms of a non-metal or metalloid to those atoms.", "The remaining notes are on the crystal's structure and ground state.", "The gap in r²SCAN is typically 20 to 30% too narrow, by our tests."], "values": {"mean_charges_e": {"Ca": 1.7, "Si": 3.38, "P": 3.9, "O": -1.61}, "charges_of_unlike_sites_e": {"O1": -1.63, "O2": -1.57, "O3": -1.62}, "mean_basin_volumes_Å3": {"Ca": 12.4, "Si": 2.5, "P": 2.7, "O": 13.9}}, "structure": {"cell": {"a": 7.652, "b": 4.995, "c": 6.903, "beta": 93.08}, "sites": [["Ca", "2a", 0, 0, 0], ["Si", "2c", 0, 0, 0.5], ["P", "4i", 0.3628, 0, 0.7119], ["O", "4i", 0.2223, 0, 0.5475], ["O", "4i", 0.3015, 0, 0.9148], ["O", "8j", 0.0217, 0.2465, 0.313]], "relaxed_in": "r²SCAN", "starting_structure": "a calculated one from the Open Quantum Materials Database"}, "ground_state": {"method": "r²SCAN", "program": "our DFT code", "energy_above_hull_meV_per_atom": 17, "magnetic_order": "none"}, "run_times": {"this_property": ["Our DFT code, r²SCAN single point with Bader charges (12 atoms, 288 k-points): 22 s on 4 vCPUs (AMD EPYC)."]}}